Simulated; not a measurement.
{"formula": "HgGeSe", "space_group": "C2/m", "property": "optical response and colour of a metal", "method": {"name": "r²SCAN+rVV10", "program": "dft", "known_error": "In our tests on 21 metals, its reflectance near 633 nm missed the measured one by 4 percentage points in the median, but by 19 to 28 in copper, TiN and AuAl₂, and in an earlier test by 38 in VN."}, "notes": ["The spectrum is that of independent particles, without local fields or spin–orbit coupling. The free electrons' damping isn't calculated, but taken as 0.1 eV. The transitions between bands are smeared by 0.1 eV, and their lifetimes, which would smooth peaks and dips, are left out.", "A reflectance is a flat surface's at normal incidence, and the colour is that of its mirror reflection in daylight. They and ε are means over polarisations. The film is free-standing and has that mean ε, and the sunlight is AM1.5G. The sphere is far smaller than the wavelength, and a value for a range is a mean over photon energy.", "The lowest plasmon is taken as the first energy at which ε₁ rises through zero with an ε₂ under 2, or under 5 if that zero is sharp. The strongest peak of energy loss can lie far higher. Over 8 eV ε₁ often grazes zero, so the plasmon can be many eV wide, and another zero could have counted. Its energy hasn't been tested against measurement."], "caution": "The crystal's structure or ground state is in some doubt; see the notes after the results.", "structure": {"cell": {"a": 17.924, "b": 3.582, "c": 5.022, "beta": 87.39}, "sites": [["Hg", "4i", 0.0407, 0, 0.2373], ["Ge", "4i", 0.3288, 0, 0.6037], ["Se", "4i", 0.1851, 0, 0.7471]], "relaxed_in": "r²SCAN+rVV10", "starting_structure": "a calculated one from the Alexandria database"}, "values": {"unscreened_plasma_energy_of_free_electrons_eV": 1.73, "least_unscreened_plasma_energy_over_polarisations_eV": 1.06, "polarisation_of_plasmon_and_onset": "in the direction in which the crystal conducts best", "lowest_plasmon_eV": 14.31, "interband_onset_eV": 0.5, "reflectance_percent": {"450 nm": 43, "550 nm": 43, "633 nm": 41, "650 nm": 40}, "permittivity_at_633_nm": {"ε1": 11, "ε2": 9.4}, "interband_ε2": {"0.5 eV": 0.44, "0.75 eV": 11, "1 eV": 12, "1.25 eV": 14, "1.5 eV": 13, "2 eV": 9.7, "3 eV": 13, "5 eV": 9.4}, "colour_CIELAB": {"L*": 72, "a*": -2, "b*": 0, "C*": 2}, "sunlight_absorbed_by_an_opaque_piece_percent": 58, "daylight_through_a_10_nm_film_percent": 33, "width_of_hyperbolic_range_eV": 0.03, "absorption_of_a_small_sphere_in_water_um2_per_um3": {"400 to 700 nm": 10, "700 to 1350 nm": 3.4}, "mean_interband_ε2_from_800_to_2500_nm": 11}, "ground_state": {"method": "r²SCAN+rVV10", "program": "dft", "energy_above_hull_meV_per_atom": 131, "magnetic_order": "none"}, "notes_on_the_results": {"notes": ["The free electrons' plasma energy is 1.73 eV (2.4 at 32° from a, 1.4 at 34° from c and 1.1 along b). The plasmon is given for light polarised in the direction in which the crystal conducts best. That polarisation's ε₁ first rises through zero at 0.40 eV, but with an ε₂ of 8.7 that is too damped to count as a plasmon. The lowest zero that is sharp, or has little loss, is the plasmon at 14.31 eV.", "Up to 8 eV, the mean ε₂ of the transitions between bands has local peaks of 14 at 1.2 eV and 14 at 3.6 eV. For light polarised in the direction in which the crystal conducts best, the ε₂ of the transitions between bands first reaches 1 at 0.50 eV. A clear window, in which it stays under 1 just above the plasmon, is looked for only where the plasmon lies under 5 eV.", "At 633 nm, by axis, ε is 2.2 + 17i at 41° from a, 15 + 4.1i along b and 16 + 7.1i at 44° from c. Depending on the polarisation, the reflectance runs from 36 to 49%, a contrast of 13 points.", "The absorption of a small sphere of it in water has no strong, clear peak between 0.5 and 5 eV, but rises to 58 μm² per μm³ by 5 eV. The sphere's plasmon needs ε₁ near −3.5 and a small ε₂.", "From 2.58 eV to 4.55 eV, ε₁ is negative for one polarisation and positive for another, and that is the widest of several such stretches. But to count as hyperbolic it has to be larger in size than ε₂ in both, and no such range is 0.05 eV wide. Within that stretch it comes nearest at 3.99 eV, where ε is −1.9 + 11i along a and 2.2 + 12i perpendicular to the ab plane.", "The remaining notes are on the crystal's structure and ground state.", "The crystal's relaxation moved far from the starting structure.", "The crystal's strongest bonds, judged by their lengths, formed chains before its relaxation, and now form a three-dimensional network.", "Another structure of this formula, one from Alexandria in space group P2_1/m, lies 59 meV per atom below the crystal."]}, "run_times": {"this_property": ["r²SCAN+rVV10 single point with independent-particle optics (6 atoms, 400 k-points, 45 empty bands): 43 min on 4 vCPUs (AMD EPYC)."]}}